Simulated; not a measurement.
{"formula": "CaPd4CuGa2", "space_group": "R-3m", "property": "electric field gradients and quadrupole couplings", "method": {"name": "r²SCAN", "program": "our DFT code", "known_error": "In our tests on 74 crystals, 83 quadrupole couplings of various elements lay typically 10% from the measured ones, and within 25% four times in five, though small ones can be far off."}, "notes": ["The gradients are for atoms at rest. Vzz is the tensor's principal value of largest size. A coupling is the size of eQVzz/h, for the isotope's tabulated quadrupole moment Q (Stone, IAEA, INDC(NDS)-0833, 2021). A site's number counts its element's sites in the structure's order."], "caution": "Some of these results are doubtful; see the notes after them.", "structure": {"cell": {"a": 4.264, "c": 25.291}, "sites": [["Ca", "3a", 0, 0, 0], ["Pd", "6c", 0, 0, 0.1296], ["Pd", "6c", 0, 0, 0.4022], ["Cu", "3b", 0, 0, 0.5], ["Ga", "6c", 0, 0, 0.2366]], "relaxed_in": "r²SCAN", "starting_structure": "a calculated one from the Alexandria database"}, "values": {"sites": {"Ca": {"Vzz_1e21_V_per_m2": -2.22, "asymmetry": 0.0, "isotope": "43Ca", "quadrupole_coupling_size_MHz": 2.19, "highest_NQR_line_MHz": 0.469}, "Pd1": {"Vzz_1e21_V_per_m2": 2.48, "asymmetry": 0.0, "isotope": "105Pd", "quadrupole_coupling_size_MHz": 39.5, "highest_NQR_line_MHz": 11.9}, "Pd2": {"Vzz_1e21_V_per_m2": 2.75, "asymmetry": 0.0, "isotope": "105Pd", "quadrupole_coupling_size_MHz": 44.0, "highest_NQR_line_MHz": 13.2}, "Cu": {"Vzz_1e21_V_per_m2": -1.23, "asymmetry": 0.0, "Vzz_axis": "along c (towards a neighbouring Pd)", "isotope": "63Cu", "quadrupole_coupling_size_MHz": 6.52, "highest_NQR_line_MHz": 3.26}, "Ga": {"Vzz_1e21_V_per_m2": 6.69, "asymmetry": 0.0, "isotope": "69Ga", "quadrupole_coupling_size_MHz": 27.7, "highest_NQR_line_MHz": 13.8}}}, "ground_state": {"method": "r²SCAN", "program": "our DFT code", "energy_above_hull_meV_per_atom": 88, "magnetic_order": "none"}, "notes_on_the_results": {"notes": ["By Löwdin's projections, Cu's d orbitals hold 9.77 electrons, and dxy + dx²−y² − (dxz + dyz)/2 − dz² is 0.00, with z along the axis of Vzz. These counts move charge from anions to cations, so they compare only between sites with like neighbours, and to about 0.03 electron. A positive imbalance makes Vzz more positive, but uneven p orbitals, which aren't counted, often outweigh it.", "The gradient at Pd1 and Pd2 is what is left of large parts that cancel. In our repeats of gradients over 0.3 × 10²¹ V/m² that passed our other checks, our DFT code's and VASP's sizes differed by over a quarter at 3 of 36 sites of Pd and 12 of 55 of Pt.", "At Ca, Pd1, Pd2 and Ga, a coarser mesh of k-points may change the gradient by up to a quarter, or by 0.04 × 10²¹ V/m² where it is small."]}, "run_times": {"this_property": ["Our DFT code, r²SCAN single point with electric field gradients (8 atoms, 3,200 k-points): 40 s on 16 vCPUs (Intel Xeon).", "Our DFT code, r²SCAN single point with electric field gradients (8 atoms, 1,350 k-points): 44 s on 4 vCPUs (Intel Xeon).", "Our DFT code, r²SCAN single point (8 atoms, 722 k-points): 48 s on 4 vCPUs (Intel Xeon).", "Together these used 17 vCPU-minutes."]}}